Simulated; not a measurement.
{"formula": "NiRuRh2", "space_group": "P4/mmm", "property": "band gap", "method": {"name": "HSE06, without phonons or spin–orbit coupling", "program": "dft", "known_error": "In our tests HSE06 closed several narrow gaps, of up to 0.3 eV, and an optical one of 0.75 eV. A zero can also be false where the real crystal has a lower symmetry."}, "notes": ["The remaining notes are on the crystal's structure and ground state.", "r²SCAN can give a metal moments that are too large, or that the real one lacks, and can choose the wrong order."], "structure": {"cell": {"a": 2.665, "c": 7.306}, "sites": [["Ni", "1a", 0, 0, 0], ["Ru", "1b", 0, 0, 0.5], ["Rh", "2h", 0.5, 0.5, 0.2445]], "relaxed_in": "r²SCAN", "starting_structure": "a calculated one from the Alexandria database"}, "values": {"band_gap_eV": 0.0}, "ground_state": {"method": "r²SCAN", "program": "dft", "energy_above_hull_meV_per_atom": 44, "band_gap_eV": 0.0, "magnetic_order": "ferromagnetic"}, "notes_on_the_results": {"notes": ["Neither spin has a gap at the Fermi level in HSE06."]}, "run_times": {"this_property": ["HSE06 single point with band energies (4 atoms, 288 k-points, bands at 6 k-points, spin-polarised): 4.6 min on 16 vCPUs (AMD EPYC).", "HSE06 single point (4 atoms, 288 k-points, spin-polarised): 4.4 min on 16 vCPUs (AMD EPYC).", "Together these used 2.4 vCPU-hours."]}}